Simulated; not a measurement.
{"formula": "Fe2RuGe", "space_group": "F-43m", "property": "magnetic ground state among collinear orders", "method": {"name": "r²SCAN", "program": "dft", "known_error": "On metals of V to Ni other than oxides and halides in our tests, it told rightly whether a magnet has a net moment or is an antiferromagnet in 82 of 96, made strong magnets' net moments 14% too large on average, and gave moments to 13 of 22 that have no magnetic order. Its competing phases and elements may have used any of our builds. Put on one zero, their energies agreed within 0.13 meV per atom in nine of ten, but about one magnetic run in fifty ended in another state."}, "notes": ["The moments are spins alone, and a site's is that within a sphere whose radius is about 0.4 of its atom's shortest bond.", "A label such as Fe1 counts that element's sites, in the structure's order.", "Moments that are too large can reverse the polarisation's sign, as they do in iron.", "r²SCAN puts the magnetic metals Cr, Fe and Co too low in energy beside many of their compounds, so one that has been made can seem unstable, most of all where that element is among its competing phases.", "In our tests r²SCAN made most magnetic metals' net moments too large, a few by over half. A weak moment can be several times too large, and even a large one may not be real."], "caution": "Some of these results are doubtful; see the notes after them.", "structure": {"cell": {"a": 5.866}, "sites": [["Fe", "4a", 0, 0, 0], ["Fe", "4c", 0.25, 0.25, 0.25], ["Ru", "4b", 0.5, 0.5, 0.5], ["Ge", "4d", 0.75, 0.75, 0.75]], "relaxed_in": "r²SCAN", "starting_structure": "a calculated one from the Open Quantum Materials Database"}, "values": {"magnetic_order": "ferromagnetic", "kind_of_order_is_decided_in_this_method": true, "net_moment_μB_per_formula_unit": 5.42, "magnetisation_T": 1.25, "site_moments_μB": {"Fe1": 2.38, "Fe2": 2.93, "Ru": 0.37, "Ge": -0.05}, "spin_polarisation_at_fermi_level_percent": -42, "list_of_orders": [{"order": "parallel spins", "energy_meV_per_magnetic_atom": 0}, {"order": "spins opposed in 1/4 of the Fe1–Fe2 pairs at 2.54 Å, half of the Fe2–Fe2 pairs at 4.15 Å and 3/4 of the Fe1–Fe2 pairs at 4.87 Å", "energy_meV_per_magnetic_atom": 100}, {"order": "spins opposed in 1/4 of the Fe1–Fe2 pairs at 2.54 Å, half of the Fe2–Fe2 pairs at 4.15 Å and 7/12 of the Fe1–Fe2 pairs at 4.87 Å", "energy_meV_per_magnetic_atom": 112}, {"order": "spins opposed in all of the Fe1–Fe2 pairs at 2.54 Å, none of the Fe2–Fe2 pairs at 4.15 Å and all of the Fe1–Fe2 pairs at 4.87 Å", "energy_meV_per_magnetic_atom": 406}]}, "ground_state": {"method": "r²SCAN", "program": "dft", "energy_above_hull_meV_per_atom": 57}, "notes_on_the_results": {"notes": ["By their coarse meshes of k-points, the list's energies can be several meV off.", "The polarisation is averaged over about 0.1 eV, and is negative since it favours the minority spin.", "This is the lowest state found from 11 collinear starts. The list's distances and energies, per Fe, are from rougher runs with fewer k-points, on the structure relaxed from parallel spins. With the two compared states relaxed and with the full k-points, the best other state lies 90 meV per Fe higher. The list leaves out further states, from +180 up."]}}